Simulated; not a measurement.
{"material": "amorphous Sm₀.₆Y₀.₄O₁.₅ on GaN", "family": "amorphous insulators on GaN and silicon carbide", "design": {"channel": "GaN", "host": "Sm", "guest": "Y", "share": 0.4, "nitrogen": 0}, "what": "one cell of amorphous Sm₀.₆Y₀.₄O₁.₅", "formula": "Sm24Y16O60", "method": "Quenched from the melt with the learned potential PET-MAD, which also gave the vibrations, and relaxed with its cell in r²SCAN (our DFT code). The gap with vibrations is from one snapshot, so its difference from the gap at rest is noisy. A gap is at Γ. It passes over one filled level for every 20 anions, and up to as many empty ones that are spread over fewer than ten atoms. The optical permittivity is from r²SCAN in VASP.", "check_against_measurements": {"summary": "Barriers for holes were compared with 18 photoemission values from three groups, mostly of simple oxides on GaN. A change of insulator within one group's values was 0.63 eV off, against 1.03 eV for predicting no change, but among the metal oxides alone it was hardly better than predicting no change. Barriers for electrons failed the same check (1.6 eV off, no better than no change), and oxynitrides, the interface's own dipole and the other properties are unchecked.", "properties": {"barrier for holes": {"bar": "missed, with an error in a change of 0.63 eV, where 0.5 was allowed and predicting no change gives 1.03", "least_change_taken_as_resolved": "0.65 eV"}}, "failed": {"barrier for electrons": "an error in a change of 1.63 eV, against a bar of 0.50 and 1.60 for predicting no change"}}, "caveats": ["The learned potential treated Sm as Y. DFT has Sm with its 4f shell in the core, so the edges leave out any 4f levels.", "The hybrid's gaps of these glasses can miss those of real films by about 2 eV either way. Silica's is 9.9 eV against a measured 8.9 (Afanas'ev and Stesmans, 2000), and MgO's barriers on GaN are 2.3 eV for holes and 0.1 for electrons, against a measured 1.2 and 2.8 (Supardan and colleagues, 2019)."], "caution": "Some of these results are doubtful; see the notes after them.", "quench_ps": 13.8, "partly_crystallised": true, "density_g_cm3": 6.312, "optical_permittivity_zz": 3.9, "gap_ev": {"r2scan": 3.783, "hse06": 4.751, "dielectric_dependent_pbe0": 5.537, "dielectric_dependent_pbe0_with_vibrations": 5.301}, "cations": {"Sm": {"anions_around": 6.167, "median_bond_angstrom": 2.356}, "Y": {"anions_around": 5.938, "median_bond_angstrom": 2.29}}, "largest_force_left_ev_angstrom": 0.032, "structure_from_learned_potential": {"lattice_angstrom": [[11.527, 0.0, 0.0], [0.0, 11.527, 0.0], [0.0, 0.0, 11.527]], "sites_fractional": [["Sm", 0.1493, 0.5435, 0.3191], ["Sm", 0.8541, 0.372, 0.3973], ["Sm", 0.8863, 0.2584, 0.692], ["Y", 0.362, 0.5723, 0.7558], ["Y", 0.432, 0.2743, 0.7511], ["O", 0.3012, 0.2824, 0.894], ["O", 0.288, 0.4074, 0.6586], ["Sm", 0.691, 0.6524, 0.388], ["O", 0.4425, 0.0791, 0.2545], ["O", 0.575, 0.7813, 0.2779], ["O", 0.2043, 0.1612, 0.4146], ["O", 0.5056, 0.5986, 0.6174], ["O", 0.8819, 0.206, 0.0404], ["Sm", 0.4344, 0.9053, 0.3041], ["O", 0.3602, 0.8089, 0.1554], ["O", 0.8198, 0.9253, 0.0045], ["O", 0.8065, 0.5376, 0.5152], ["O", 0.2617, 0.3978, 0.386], ["Y", 0.7137, 0.8553, 0.1506], ["O", 0.4771, 0.9079, 0.7683], ["Y", 0.2046, 0.1379, 0.9711], ["O", 0.0112, 0.1885, 0.5596], ["Sm", 0.1275, 0.6019, 0.0339], ["O", 0.5715, 0.9434, 0.0289], ["Sm", 0.227, 0.7696, 0.508], ["O", 0.0798, 0.0119, 0.0288], ["Y", 0.5909, 0.7539, 0.6954], ["Sm", 0.93, 0.0529, 0.9254], ["O", 0.7696, 0.4619, 0.0023], ["O", 0.2696, 0.1528, 0.6703], ["O", 0.242, 0.5215, 0.8957], ["O", 0.4331, 0.2933, 0.1367], ["O", 0.1906, 0.2463, 0.1272], ["Y", 0.4168, 0.4709, 0.4796], ["O", 0.0614, 0.6892, 0.4386], ["Y", 0.8493, 0.5823, 0.1376], ["Sm", 0.7241, 0.2771, 0.9446], ["Y", 0.3639, 0.4207, 0.0208], ["O", 0.5359, 0.1135, 0.6445], ["O", 0.7698, 0.3813, 0.7845], ["Sm", 0.0959, 0.0547, 0.6703], ["O", 0.9995, 0.4241, 0.704], ["O", 0.4792, 0.6905, 0.862], ["O", 0.6544, 0.22, 0.1122], ["O", 0.9559, 0.6583, 0.9585], ["Sm", 0.8941, 0.5101, 0.8527], ["Sm", 0.4169, 0.8481, 0.9573], ["Sm", 0.8226, 0.7788, 0.8916], ["O", 0.1284, 0.9372, 0.2954], ["O", 0.7297, 0.8807, 0.7547], ["Sm", 0.9765, 0.82, 0.3176], ["O", 0.5302, 0.3603, 0.6054], ["O", 0.5135, 0.52, 0.1035], ["Sm", 0.4948, 0.1192, 0.0701], ["O", 0.3096, 0.6397, 0.3916], ["O", 0.7101, 0.7716, 0.5394], ["O", 0.0369, 0.4353, 0.4498], ["O", 0.2097, 0.9012, 0.6667], ["O", 0.7159, 0.6242, 0.7876], ["Y", 0.9883, 0.5714, 0.5735], ["Sm", 0.602, 0.2232, 0.4969], ["Y", 0.6079, 0.569, 0.9449], ["O", 0.8189, 0.7225, 0.2637], ["O", 0.0761, 0.7291, 0.1781], ["O", 0.0155, 0.4935, 0.1856], ["O", 0.9509, 0.2327, 0.2848], ["Sm", 0.6241, 0.0348, 0.8018], ["Y", 0.8629, 0.8523, 0.6197], ["Sm", 0.1682, 0.3084, 0.5265], ["Y", 0.4235, 0.6363, 0.2277], ["O", 0.479, 0.3073, 0.3812], ["O", 0.2683, 0.5385, 0.1533], ["O", 0.7637, 0.306, 0.5592], ["O", 0.7907, 0.1395, 0.8113], ["O", 0.205, 0.6605, 0.6625], ["O", 0.7596, 0.4804, 0.2714], ["O", 0.9829, 0.93, 0.7757], ["O", 0.3773, 0.8898, 0.4813], ["O", 0.3351, 0.0153, 0.0033], ["Sm", 0.1152, 0.781, 0.7859], ["Sm", 0.3226, 0.236, 0.2837], ["Sm", 0.5912, 0.3734, 0.2338], ["Y", 0.0193, 0.3177, 0.1181], ["O", 0.2118, 0.7733, 0.9488], ["O", 0.0607, 0.1801, 0.8215], ["O", 0.4851, 0.442, 0.8537], ["O", 0.7113, 0.2465, 0.3403], ["O", 0.719, 0.7034, 0.0356], ["O", 0.8455, 0.9688, 0.2642], ["Sm", 0.1528, 0.3715, 0.8117], ["Sm", 0.377, 0.9988, 0.6335], ["O", 0.0345, 0.424, 0.9533], ["Sm", 0.04, 0.084, 0.3809], ["Y", 0.6757, 0.474, 0.6487], ["Y", 0.1783, 0.8795, 0.1187], ["Y", 0.8001, 0.1427, 0.2086], ["O", 0.552, 0.1873, 0.8891], ["O", 0.9873, 0.9413, 0.5065], ["O", 0.5382, 0.538, 0.3517], ["O", 0.9444, 0.7009, 0.7126]]}, "structure_after_r2scan": {"lattice_angstrom": [[11.67, 0.101, -0.311], [0.101, 11.721, 0.594], [-0.311, 0.594, 11.561]], "sites_fractional": [["Sm", 0.1454, 0.5378, 0.3182], ["Sm", 0.88, 0.3637, 0.3811], ["Sm", 0.8881, 0.2757, 0.6963], ["Y", 0.3612, 0.5714, 0.7388], ["Y", 0.4359, 0.2767, 0.7615], ["O", 0.3162, 0.2695, 0.9266], ["O", 0.2967, 0.4084, 0.6625], ["Sm", 0.693, 0.6447, 0.357], ["O", 0.4617, 0.0678, 0.27], ["O", 0.5733, 0.7636, 0.2285], ["O", 0.2347, 0.1339, 0.4597], ["O", 0.4987, 0.6034, 0.6078], ["O", 0.8777, 0.2079, 0.0577], ["Sm", 0.4955, 0.8897, 0.3448], ["O", 0.3449, 0.806, 0.2636], ["O", 0.7734, 0.9314, 0.9405], ["O", 0.8163, 0.6163, 0.5252], ["O", 0.2649, 0.3777, 0.3948], ["Y", 0.7012, 0.849, 0.1049], ["O", 0.4632, 0.9235, 0.7598], ["Y", 0.2, 0.1337, 0.008], ["O", 0.012, 0.1766, 0.576], ["Sm", 0.1353, 0.6083, 0.0264], ["O", 0.5563, 0.9504, 0.0045], ["Sm", 0.2409, 0.7729, 0.458], ["O", 0.0811, 0.0042, 0.0772], ["Y", 0.5462, 0.7812, 0.6552], ["Sm", 0.9204, 0.0442, 0.9669], ["O", 0.7661, 0.4652, 0.997], ["O", 0.2624, 0.168, 0.7068], ["O", 0.2465, 0.5286, 0.8871], ["O", 0.4348, 0.2945, 0.1491], ["O", 0.1884, 0.23, 0.1559], ["Y", 0.4188, 0.4623, 0.4819], ["O", 0.0647, 0.6846, 0.4182], ["Y", 0.8455, 0.5791, 0.1216], ["Sm", 0.719, 0.2825, 0.943], ["Y", 0.374, 0.4295, 0.0225], ["O", 0.5183, 0.1315, 0.6509], ["O", 0.7705, 0.3949, 0.7784], ["Sm", 0.094, 0.0661, 0.7259], ["O", 0.0052, 0.4316, 0.7126], ["O", 0.4683, 0.6963, 0.8314], ["O", 0.6523, 0.2156, 0.121], ["O", 0.9491, 0.6553, 0.9647], ["Sm", 0.8964, 0.5189, 0.8464], ["Sm", 0.4103, 0.8519, 0.9286], ["Sm", 0.8275, 0.7861, 0.8509], ["O", 0.1398, 0.9165, 0.3289], ["O", 0.7101, 0.8796, 0.6969], ["Sm", 0.9695, 0.8243, 0.2853], ["O", 0.5438, 0.37, 0.62], ["O", 0.5136, 0.5325, 0.0943], ["Sm", 0.4854, 0.1236, 0.0712], ["O", 0.312, 0.6106, 0.396], ["O", 0.646, 0.798, 0.475], ["O", 0.0427, 0.4378, 0.4687], ["O", 0.1873, 0.925, 0.6496], ["O", 0.7141, 0.6324, 0.7682], ["Y", 0.012, 0.5859, 0.573], ["Sm", 0.6227, 0.2352, 0.5211], ["Y", 0.606, 0.5784, 0.9279], ["O", 0.8184, 0.7199, 0.2307], ["O", 0.0973, 0.7174, 0.1782], ["O", 0.9933, 0.4647, 0.2076], ["O", 0.9626, 0.2072, 0.2983], ["Sm", 0.6308, 0.0257, 0.815], ["Y", 0.8147, 0.8085, 0.5628], ["Sm", 0.1779, 0.299, 0.5448], ["Y", 0.4199, 0.6341, 0.2297], ["O", 0.4897, 0.304, 0.3946], ["O", 0.2741, 0.5306, 0.1542], ["O", 0.7765, 0.3557, 0.5481], ["O", 0.7939, 0.152, 0.8168], ["O", 0.1991, 0.6666, 0.6422], ["O", 0.7583, 0.4831, 0.2697], ["O", 0.9935, 0.9233, 0.8205], ["O", 0.4095, 0.8681, 0.5194], ["O", 0.3228, 0.9962, 0.0294], ["Sm", 0.1213, 0.7812, 0.7698], ["Sm", 0.3343, 0.2222, 0.3026], ["Sm", 0.5955, 0.3692, 0.2378], ["Y", 0.0203, 0.3087, 0.1262], ["O", 0.224, 0.7772, 0.9558], ["O", 0.0613, 0.186, 0.8666], ["O", 0.4857, 0.4431, 0.859], ["O", 0.7268, 0.2382, 0.3536], ["O", 0.7169, 0.7048, 0.0037], ["O", 0.8339, 0.9649, 0.1766], ["Sm", 0.1614, 0.3691, 0.8279], ["Sm", 0.357, 0.0288, 0.6103], ["O", 0.0463, 0.4264, 0.9656], ["Sm", 0.0572, 0.0608, 0.4145], ["Y", 0.6763, 0.5032, 0.6392], ["Y", 0.2046, 0.8706, 0.1399], ["Y", 0.7986, 0.1359, 0.222], ["O", 0.5581, 0.1848, 0.8914], ["O", 0.9201, 0.9182, 0.4485], ["O", 0.5375, 0.5306, 0.3514], ["O", 0.9507, 0.7054, 0.7064]]}, "notes_on_the_results": {"known_limit": "Against 12 measured cases on GaN and SiC, ten of this method's conduction edges were within about 0.8 eV, as often high as low. MgO's was about 3 eV too low, and that of an oxide of Al and Ti 1.5 eV too high. So a change in the barrier for electrons between insulators was no better than predicting none. Where our DFT code holds a lanthanide's 4f shell in the core, it uses pslibrary's PAW files with an added f projector. That projector was set by agreement with VASP, so a repeat in VASP isn't wholly independent. "}, "run_times": ["r²SCAN and HSE06 on the channel's crystal in our DFT code (4 atoms): 11 s on 16 vCPUs (Intel Xeon).", "melt, quench and vibrations of the glass with PET-MAD, 6 runs (100 atoms): 1,349 to 2,291 s each on 4 vCPUs (AMD EPYC).", "r²SCAN relaxation of the glass in our DFT code, 6 runs (100 atoms): 119 to 836 s each on 16 vCPUs (AMD EPYC, Intel Xeon).", "levels of the glass in our DFT code, once with HSE06 and twice with dielectric-dependent PBE0, 6 runs (100 atoms): 245 to 994 s each on 16 vCPUs (AMD EPYC, Intel Xeon).", "melt and quench of the insulator on the channel with PET-MAD, 10 runs (277 atoms): 1,003 to 1,555 s each on 16 vCPUs (AMD EPYC).", "r²SCAN relaxation of the stack in our DFT code, 10 runs (367 atoms): 505 to 1,179 s each on 16 vCPUs (AMD EPYC, Intel Xeon)."]}